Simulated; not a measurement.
{"formula": "KNaPuBr6", "space_group": "P-31c", "property": "relaxed structure and formation energy", "method": {"name": "r²SCAN+rVV10", "program": "dft", "known_error": "On compounds of Pa to Cm in our tests, with or without rVV10, it missed over 50 measured formation enthalpies by 0.07 to 0.08 eV per atom and 147 volumes by 2.2% on average."}, "notes": ["A learned potential took the relaxation's first steps, and DFT finished it. No distortion of lower symmetry was looked for, except any that an order of spins or orbitals brings, so the crystal may be unstable against one.", "The values with spin–orbit coupling rest on a further run, with no atom moved and the spins started along c. All the others leave it out. With Pa to Cm we haven't tested the coupling's effect on the formation energy against measurement, and it can differ much between functionals and between programs.", "The hull is built from a list of measured and predicted phases of these elements, in the same method. Most of those were relaxed by a learned potential and then loosely by DFT, which in a few left the potential's cell as it was.", "In our tests the cohesive energies of Th to Cm missed by up to 1 eV per atom.", "The density takes Pu's mass number as 244.", "The formation energy is relative to bcc K, bcc Na, distorted δ-Pu (not its usual form, antiferromagnetic in r²SCAN+rVV10, unlike the real metal) and solid Br₂.", "Our list of phases has no other structure of this formula, so none was compared.", "A partly filled 5f shell has several states in r²SCAN, and a calculation can end in one that is up to 0.1 eV per atom above the lowest, with another gap and another ranking of the magnetic orders.", "The moments on plutonium are the spins alone, without the orbital moment, which opposes the spin and is usually as large or larger. The real moments on plutonium, and their order, may be quite different, or they may vanish.", "Plutonium has no stable isotope, so this crystal is radioactive.", "r²SCAN+rVV10 can choose the wrong magnetic order, or give one to a crystal that really has none."], "caution": "Some of these results are doubtful; see the notes after them.", "structure": {"cell": {"a": 7.393, "c": 13.403}, "sites": [["K", "2b", 0, 0, 0], ["Na", "2c", "1/3", "2/3", 0.25], ["Pu", "2d", "2/3", "1/3", 0.25], ["Br", "12i", 0.017, 0.3734, 0.6314]], "relaxed_in": "r²SCAN+rVV10", "before_relaxation": {"source": "a calculated one from the Alexandria database", "space_group": "P-31c", "cell": {"a": 7.516, "c": 14.259}, "sites": [["K", "2b", 0, 0, 0], ["Na", "2c", "1/3", "2/3", 0.25], ["Pu", "2d", "2/3", "1/3", 0.25], ["Br", "12i", 0.024, 0.3754, 0.6372]]}}, "values": {"formation_energy_eV_per_atom": -1.727, "energy_above_hull_meV_per_atom": 20, "cohesive_energy_eV_per_atom": 3.35, "band_gap_eV": 0.99, "gap_is_direct": false, "least_direct_gap_eV": 1.03, "density_g_per_cm3": 4.11, "volume_Å3_per_atom": 35.25, "magnetic_order": "ferromagnetic", "kind_of_order_is_decided_in_this_method": false, "net_moment_μB_per_formula_unit": 4.0, "formation_energy_with_spin_orbit_eV_per_atom": -1.737, "band_gap_with_spin_orbit_eV": 1.03, "dimensions_of_bonding": 3, "is_polar": false, "nearest_neighbours_Å": {"Pu–Br": 2.76, "Na–Br": 2.92, "K–Br": 3.22}, "neighbours": {"K": "6 Br at 3.22 Å [KBr₆ octahedron]", "Na": "6 Br at 2.92 Å [NaBr₆ octahedron, angles 80 to 94°]", "Pu": "6 Br at 2.76 Å [PuBr₆ octahedron, angles 86 to 94°]", "Br": "1 Pu at 2.76 Å, 1 Na at 2.92 Å and 1 K at 3.22 Å"}, "lowest_mixture_of_other_formulas": [{"formula": "K2PuBr6", "space_group": "P2_1/c", "share_of_atoms": 0.5, "formation_energy_eV_per_atom": -1.814, "structure_is_from": "Alexandria"}, {"formula": "Na2PuBr6", "space_group": "Pnnm", "share_of_atoms": 0.5, "formation_energy_eV_per_atom": -1.68, "structure_is_from": "Alexandria"}], "energy_above_that_mixture_meV_per_atom": 20}, "notes_on_the_results": {"notes": ["Through its 6 Br, Na shares edges with 3 Pu. Through its 6 Br, Pu shares edges with 3 Na. That count leaves out K.", "The magnetic order is undecided, since the lowest states are too close to rank with confidence.", "A distortion to a lower symmetry strains the crystal by up to 1.2% and shifts atoms by up to 0.05 Å, which is averaged out in the structure that is given.", "The band gap is indirect, from Γ to M. Both edges of the gap belong to the majority spin. The least direct gap within one spin lies at Γ. r²SCAN puts the filled 5f levels of plutonium too high and the empty ones too low, so the real gap may be much wider than r²SCAN's, as it was by 1.5 to 2 eV in our tests of three dioxides."]}, "run_times": {"relaxation_and_ground_state": ["The learned potential PET-OMat, first guess at the structure, which DFT may not use (18 atoms): 10 s on 4 vCPUs (AMD EPYC).", "r²SCAN+rVV10 single point (18 atoms, 18 k-points, spin-polarised): 2.5 min on 4 vCPUs (Intel Xeon).", "r²SCAN+rVV10 single point, 11 runs (spin-polarised): from 28 s (18 atoms, 32 k-points, light settings) to 3.5 min (36 atoms, 16 k-points, light settings) on 16 vCPUs, summing to 18 min.", "r²SCAN+rVV10 relaxation, 6 runs (spin-polarised): from 2.0 min (18 atoms, 75 k-points, 2 steps) to 16 min (36 atoms, 45 k-points, 2 steps) on 16 vCPUs, summing to 46 min.", "r²SCAN+rVV10 single point with band energies, 3 runs (18 atoms, spin-polarised): from 86 s (60 k-points, bands at 76 k-points) to 2.4 min (60 k-points, bands at 20 k-points) on 16 vCPUs, summing to 5.6 min.", "r²SCAN+rVV10+SOC single point with band energies (18 atoms, 24 k-points, bands at 16 k-points): 9.6 min on 16 vCPUs (Intel Xeon).", "Together these used 21 vCPU-hours."]}}